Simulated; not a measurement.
{"formula": "Y2RuGa3", "space_group": "P6_3/mmc", "property": "optical response and colour of a metal", "method": {"name": "r²SCAN", "program": "dft", "known_error": "In our tests on 21 metals, its reflectance near 633 nm missed the measured one by 4 percentage points in the median, but by 19 to 28 in copper, TiN and AuAl₂, and in an earlier test by 38 in VN."}, "notes": ["The spectrum is that of independent particles, without local fields or spin–orbit coupling. The free electrons' damping isn't calculated, but taken as 0.1 eV. The transitions between bands are smeared by 0.1 eV, and their lifetimes, which would smooth peaks and dips, are left out.", "A reflectance is a flat surface's at normal incidence, and the colour is that of its mirror reflection in daylight. They and ε are means over polarisations. The film is free-standing and has that mean ε, and the sunlight is AM1.5G. The sphere is far smaller than the wavelength, and a value for a range is a mean over photon energy. The dip is the lowest clear local minimum from 390 to 750 nm, and its place is only rough.", "The lowest plasmon is taken as the first energy at which ε₁ rises through zero with an ε₂ under 2, or under 5 if that zero is sharp. The strongest peak of energy loss can lie far higher. Over 8 eV ε₁ often grazes zero, so the plasmon can be many eV wide, and another zero could have counted. Its energy hasn't been tested against measurement."], "values": {"unscreened_plasma_energy_of_free_electrons_eV": 2.39, "least_unscreened_plasma_energy_over_polarisations_eV": 2.07, "polarisation_of_plasmon_and_onset": "across c", "lowest_plasmon_eV": 14.64, "interband_onset_eV": null, "reflectance_percent": {"450 nm": 47, "550 nm": 48, "633 nm": 52, "650 nm": 53}, "permittivity_at_633_nm": {"ε1": 3.1, "ε2": 20}, "dip_in_reflectance": {"wavelength_nm": 410, "reflectance_percent": 46}, "interband_ε2": {"0.5 eV": 26, "0.75 eV": 21, "1 eV": 42, "1.25 eV": 39, "1.5 eV": 24, "2 eV": 19, "3 eV": 15, "5 eV": 9.1}, "colour_CIELAB": {"L*": 75, "a*": 1, "b*": 1, "C*": 2}, "sunlight_absorbed_by_an_opaque_piece_percent": 46, "daylight_through_a_10_nm_film_percent": 24, "width_of_hyperbolic_range_eV": 0.0, "absorption_of_a_small_sphere_in_water_um2_per_um3": {"400 to 700 nm": 13, "700 to 1350 nm": 4.2}, "mean_interband_ε2_from_800_to_2500_nm": 30}, "structure": {"cell": {"a": 5.446, "c": 8.665}, "sites": [["Y", "4f", "1/3", "2/3", 0.0524], ["Ru", "2a", 0, 0, 0], ["Ga", "6h", 0.8361, 0.6722, 0.25]], "relaxed_in": "r²SCAN", "starting_structure": "a calculated one from the Alexandria database"}, "ground_state": {"method": "r²SCAN", "program": "dft", "energy_above_hull_meV_per_atom": 0, "magnetic_order": "none"}, "notes_on_the_results": {"notes": ["The free electrons' plasma energy is 2.39 eV (2.5 across c and 2.1 along c). The plasmon is given for light polarised across c, where the crystal conducts best. That polarisation's ε₁ first rises through zero at 0.49 eV, but with an ε₂ of 40 that is too damped to count as a plasmon. The lowest zero that is sharp, or has little loss, is the plasmon at 14.64 eV.", "Up to 8 eV, the mean ε₂ of the transitions between bands has a local peak of 42 at 1.1 eV. For light polarised across c, the ε₂ of the transitions between bands is already over 1 at 0.3 eV, the lowest energy that is looked at, so no onset is given. A clear window, in which it stays under 1 just above the plasmon, is looked for only where the plasmon lies under 5 eV.", "At 633 nm, by axis, ε is 5.1 + 20i across c and −0.99 + 21i along c. Depending on the polarisation, it reflects 50% across c and 56% along c, a contrast of 6 points.", "The absorption of a small sphere of it in water has no strong, clear peak between 0.5 and 5 eV, but rises to 56 μm² per μm³ by 5 eV. The sphere's plasmon needs ε₁ near −3.5 and a small ε₂.", "From 1.89 eV to 2.10 eV, ε₁ is negative for one polarisation and positive for another, and that is the widest of several such stretches. But to count as hyperbolic it has to be larger in size than ε₂ in both, and no such range is 0.05 eV wide. Within that stretch it comes nearest at 2.00 eV, where ε is 5.7 + 19i across c and −1.3 + 20i along c."]}, "run_times": {"this_property": ["r²SCAN single point with independent-particle optics (12 atoms, 320 k-points, 173 bands, k·p interpolation between the k-points): 85 s on 4 vCPUs (AMD EPYC)."]}}